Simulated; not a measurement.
{"material": "amorphous SiO₂/largely crystalline HfO₂ with an oxide layer of 75% Nb and 25% Ac", "family": "dipole layers between amorphous silica and largely crystalline hafnia", "design": {"dopant": "Ac", "codopant": "Nb", "share": 75}, "added_cations_1e14_per_cm2": {"Ac": 1.81, "Nb": 5.44}, "method": "Learned potentials made this structure. NEP89 quenched the two films, and PET-MAD relaxed them, and then, with every mass set to 25 u, melted the middle of the stack at 5000 K, held it at 3200 K for 4.5 ps, cooled it to 1400 K in 9 ps and then to 100 K, and relaxed it. r²SCAN at 500 eV (PAW, Γ point, dipole correction) then relaxed it for up to 12 steps, towards 0.12 eV/Å. Atoms tagged 0 stayed where the potentials put them, and those tagged 2 moved as one body. The undoped stacks' and crystalline oxides' values were calculated beforehand in the DFT code, with the same PAW files. A threshold shift is the vacuum step of a blank, which is the same stack with a layer of HfO₂, less this stack's.", "check_against_measurements": "This method missed its check: for six elements, differences between mean shifts were 0.32 V off, where 0.25 was allowed and predicting no change gives 0.44. That supports a large change's direction, and not its size. The other quantities are unchecked. No measured shift was compared for Ac. No measured shift was compared for Nb.", "limits": "There is no silicon channel, gate metal or fixed charge, and the layer was put at the interface by hand. The potentials have no explicit long-range electrostatics. PET-MAD's energies favour large dipoles more than r²SCAN's do, so it probably exaggerates differences between layers. The slab's free faces can set its gap. The melt's height is fixed by an assumed volume for each oxide, which the added thickness mostly repeats.", "note": "This is one small glass. Its step scatters from glass to glass by 0.6 to 1.2 V, depending on the layer, so only the mean of many is a prediction. A state's shares are as the DFT code divides it among the atoms, and another division would give other shares.", "zero_of_the_shifts": "The blank only adds HfO₂ to HfO₂, which should shift nothing, yet its vacuum step lies 0.26 ± 0.05 V from that of the stack with no layer, for an unknown cause. So the zero of these shifts is unsure by about that much, and those from the blank were mostly more negative than the measured ones. This layer's mean shift is negative from the blank and positive from the stack with no layer, so the calculation doesn't show which way it moves a threshold.", "threshold_shift_of_all_cells_V": {"mean": -0.181, "standard_error": 0.074, "cells": 128, "mean_from_the_stack_with_no_layer": 0.084}, "r2SCAN": {"vacuum_step_hafnia_less_silica_eV": -1.547, "slab_gap_eV": 3.728, "highest_filled_state_shares": {"O": 0.94, "Si": 0.04, "Hf": 0.0, "Ac": 0.02, "Nb": 0.01}, "lowest_empty_state_shares": {"O": 0.38, "Si": 0.0, "Hf": 0.04, "Ac": 0.01, "Nb": 0.58}, "threshold_shift_V": -0.113, "largest_force_left_eV_per_angstrom": 0.096, "dopants": {"Ac": {"effective_coordination_number": 6.08, "oxygen_bond_angstrom": 2.557, "share_of_its_oxygens_on_Si": 0.33, "share_of_its_oxygens_on_Hf": 0.17}, "Nb": {"effective_coordination_number": 4.48, "oxygen_bond_angstrom": 1.917, "share_of_its_oxygens_on_Si": 0.04, "share_of_its_oxygens_on_Hf": 0.54}}, "Si_O_Si_bridges": 45, "oxygens_on_one_Si": 6, "O_O_bonds": 0}, "structure_from_the_learned_potentials": {"cell_angstrom": [10.5, 10.5, 30.0], "elements": "O O O O O O Si O O O O Si O Si O O O O O O Si Si O O O Si O O Si Si O O Si O O O Si Si O O O Si O Si O Si O O O O O Si Si Si O O Si Si O Si O Si O Si O O O Si O O O Si O Hf Hf O O Hf O Hf Hf O O Hf O O Hf O O O O O Hf Hf Hf O O O O O O Hf O Hf O O O Hf O Hf O Hf Hf Hf O O Hf O O O O O O Hf O O O O O O O O Hf O O O Hf Hf O O Hf Hf O O O O Ac Nb O O Nb O O O O Nb O O O O O O O O Nb Ac O O Nb Nb", "tags": "01110010100100101010101110010100001011001011010001100111001001001101110112221122112222222111111122212222122211122111112121111222112112212122211111111111111111111111111111", "positions_angstrom": [[5.513, 0.102, 5.658], [9.688, 0.695, 10.032], [10.175, 6.514, 12.46], [6.346, 7.022, 10.261], [1.048, 9.253, 6.422], [4.401, 6.578, 8.546], [4.346, 3.464, 9.788], [0.268, 1.223, 5.617], [5.846, 0.554, 12.439], [9.171, 1.807, 7.603], [7.974, 6.078, 5.489], [6.13, 1.493, 11.12], [6.774, 4.021, 6.467], [9.333, 6.546, 8.231], [8.316, 0.05, 12.363], [2.059, 8.61, 8.735], [9.794, 8.807, 11.1], [5.366, 3.629, 8.549], [9.571, 6.571, 9.837], [2.837, 3.448, 9.109], [5.132, 7.659, 9.454], [8.251, 4.642, 6.268], [7.231, 2.698, 11.275], [7.016, 8.317, 12.375], [1.177, 4.454, 14.607], [6.03, 10.327, 8.672], [4.247, 4.987, 6.504], [6.584, 0.341, 10.074], [10.263, 1.562, 8.756], [2.448, 8.551, 10.298], [8.074, 7.434, 7.676], [4.642, 2.486, 6.25], [9.298, 1.867, 5.983], [9.106, 3.44, 5.546], [0.296, 0.369, 12.467], [2.879, 0.58, 6.157], [6.97, 9.85, 12.962], [4.767, 4.855, 12.568], [4.71, 0.629, 8.132], [7.489, 8.835, 5.562], [4.735, 2.104, 10.602], [4.408, 0.924, 6.542], [1.49, 7.385, 10.884], [1.878, 0.646, 12.092], [7.22, 0.104, 7.619], [7.467, 3.95, 12.33], [5.75, 8.758, 8.435], [9.016, 5.047, 7.657], [2.831, 7.26, 6.601], [1.978, 1.952, 11.149], [2.259, 9.918, 11.106], [1.318, 0.357, 6.538], [1.547, 7.996, 7.328], [1.594, 3.22, 10.22], [3.51, 4.65, 13.53], [1.211, 4.36, 11.305], [7.268, 7.373, 6.242], [4.265, 6.544, 6.924], [5.257, 6.4, 12.652], [5.257, 3.793, 6.936], [1.049, 0.831, 8.074], [6.589, 6.853, 11.841], [5.643, 7.14, 6.282], [7.098, 10.354, 6.007], [4.45, 4.575, 10.985], [4.033, 8.254, 10.473], [0.276, 7.023, 7.61], [9.628, 10.372, 11.438], [7.556, 5.528, 11.866], [0.264, 2.975, 9.346], [8.124, 0.929, 5.345], [10.372, 7.304, 11.061], [2.204, 7.312, 20.812], [0.43, 1.918, 24.224], [0.43, 7.173, 24.222], [5.683, 3.071, 24.646], [7.771, 10.312, 18.723], [5.695, 3.507, 19.44], [9.184, 8.323, 24.647], [9.181, 9.758, 23.119], [0.512, 0.932, 20.508], [9.125, 10.014, 20.949], [2.175, 8.321, 24.648], [7.43, 7.174, 24.227], [7.43, 0.669, 22.638], [3.929, 0.669, 22.636], [2.18, 4.507, 23.126], [5.681, 8.322, 24.655], [9.181, 5.88, 24.596], [4.417, 2.006, 18.71], [9.16, 0.266, 16.289], [9.212, 7.298, 20.698], [5.53, 8.593, 19.172], [2.189, 8.794, 19.394], [7.483, 0.866, 20.547], [5.532, 7.181, 20.622], [7.434, 3.395, 22.831], [3.93, 5.92, 22.64], [0.433, 5.912, 22.643], [1.861, 4.229, 17.058], [0.432, 3.386, 22.833], [3.93, 7.171, 24.227], [5.677, 0.631, 24.593], [2.179, 9.756, 23.117], [2.264, 1.962, 20.01], [0.43, 8.636, 22.824], [2.183, 5.879, 24.597], [5.682, 4.512, 23.121], [5.228, 8.751, 17.125], [4.034, 0.895, 20.508], [5.719, 2.056, 20.887], [5.68, 9.759, 23.123], [9.184, 4.509, 23.125], [7.402, 6.258, 20.526], [5.612, 4.751, 21.015], [9.222, 4.748, 20.977], [0.152, 4.683, 12.919], [5.875, 9.988, 20.822], [2.178, 3.068, 24.654], [7.412, 7.749, 19.039], [3.931, 3.394, 22.836], [6.556, 9.867, 14.477], [2.071, 4.801, 20.968], [3.77, 5.956, 20.439], [2.179, 8.995, 17.342], [9.179, 0.628, 24.591], [3.931, 8.642, 22.838], [0.43, 0.662, 22.639], [7.355, 4.808, 19.09], [3.936, 4.463, 18.973], [7.429, 5.921, 22.643], [3.956, 3.372, 15.983], [9.227, 8.728, 19.212], [9.181, 3.07, 24.651], [5.678, 5.88, 24.595], [9.608, 8.101, 17.079], [7.431, 1.925, 24.22], [0.469, 6.088, 20.561], [7.429, 8.643, 22.836], [2.179, 0.626, 24.589], [3.929, 1.921, 24.222], [9.098, 3.626, 19.227], [2.156, 10.122, 21.032], [0.498, 2.64, 18.317], [6.41, 1.424, 16.397], [9.338, 2.067, 20.539], [0.959, 10.366, 15.629], [2.653, 2.722, 18.157], [0.412, 10.09, 19.062], [9.766, 5.26, 16.113], [0.13, 6.584, 17.163], [6.009, 3.898, 13.12], [1.722, 6.721, 16.215], [0.552, 7.509, 18.994], [0.264, 2.14, 15.282], [0.106, 3.492, 16.419], [8.913, 3.72, 13.017], [8.835, 2.986, 17.135], [4.184, 6.242, 15.85], [3.381, 9.112, 15.079], [2.603, 0.751, 13.509], [7.385, 2.288, 19.003], [3.766, 7.375, 18.784], [2.48, 1.368, 16.963], [3.637, 8.01, 16.511], [4.681, 0.752, 14.882], [10.334, 5.217, 18.686], [3.926, 9.911, 19.231], [7.942, 1.179, 17.248], [3.043, 4.808, 15.414]]}, "structure_after_r2SCAN": {"cell_angstrom": [10.5, 10.5, 30.0], "elements": "O O O O O O Si O O O O Si O Si O O O O O O Si Si O O O Si O O Si Si O O Si O O O Si Si O O O Si O Si O Si O O O O O Si Si Si O O Si Si O Si O Si O Si O O O Si O O O Si O Hf Hf O O Hf O Hf Hf O O Hf O O Hf O O O O O Hf Hf Hf O O O O O O Hf O Hf O O O Hf O Hf O Hf Hf Hf O O Hf O O O O O O Hf O O O O O O O O Hf O O O Hf Hf O O Hf Hf O O O O Ac Nb O O Nb O O O O Nb O O O O O O O O Nb Ac O O Nb Nb", "tags": "01110010100100101010101110010100001011001011010001100111001001001101110112221122112222222111111122212222122211122111112121111222112112212122211111111111111111111111111111", "positions_angstrom": [[5.513, 0.102, 5.658], [9.663, 0.739, 10.03], [10.128, 6.602, 12.459], [6.359, 7.013, 10.227], [1.048, 9.253, 6.422], [4.401, 6.578, 8.546], [4.343, 3.453, 9.779], [0.268, 1.223, 5.617], [5.83, 0.494, 12.439], [9.171, 1.807, 7.603], [7.974, 6.078, 5.489], [6.083, 1.461, 11.137], [6.774, 4.021, 6.467], [9.333, 6.546, 8.231], [8.315, 0.055, 12.356], [2.059, 8.61, 8.735], [9.734, 8.833, 10.998], [5.366, 3.629, 8.549], [9.589, 6.566, 9.832], [2.837, 3.448, 9.109], [5.135, 7.658, 9.45], [8.251, 4.642, 6.268], [7.185, 2.662, 11.26], [7.084, 8.297, 12.317], [1.154, 4.34, 14.382], [6.03, 10.327, 8.672], [4.247, 4.987, 6.504], [6.562, 0.332, 10.078], [10.263, 1.562, 8.756], [2.467, 8.597, 10.292], [8.074, 7.434, 7.676], [4.642, 2.486, 6.25], [9.298, 1.867, 5.983], [9.106, 3.44, 5.546], [0.316, 0.292, 12.41], [2.879, 0.58, 6.157], [6.982, 9.813, 12.948], [4.776, 4.877, 12.5], [4.71, 0.629, 8.132], [7.489, 8.835, 5.562], [4.692, 2.091, 10.616], [4.408, 0.924, 6.542], [1.479, 7.491, 10.939], [1.876, 0.69, 12.02], [7.22, 0.104, 7.619], [7.432, 3.926, 12.29], [5.75, 8.758, 8.435], [9.016, 5.047, 7.657], [2.831, 7.26, 6.601], [1.884, 2.049, 11.165], [2.329, 10.029, 10.992], [1.318, 0.357, 6.538], [1.547, 7.996, 7.328], [1.562, 3.286, 10.176], [3.462, 4.645, 13.366], [1.14, 4.472, 11.195], [7.268, 7.373, 6.242], [4.265, 6.544, 6.924], [5.278, 6.416, 12.613], [5.257, 3.793, 6.936], [1.049, 0.831, 8.074], [6.618, 6.842, 11.803], [5.643, 7.14, 6.282], [7.098, 10.354, 6.007], [4.494, 4.606, 10.916], [4.04, 8.253, 10.477], [0.276, 7.023, 7.61], [9.598, 10.378, 11.401], [7.559, 5.495, 11.805], [0.253, 2.998, 9.288], [8.124, 0.929, 5.345], [10.36, 7.352, 11.04], [2.054, 7.267, 20.393], [0.283, 1.885, 23.809], [0.283, 7.14, 23.808], [5.536, 3.038, 24.231], [7.583, 10.265, 18.309], [5.583, 3.466, 19.047], [9.037, 8.29, 24.232], [9.034, 9.725, 22.704], [0.392, 0.935, 20.051], [8.957, 9.947, 20.533], [2.028, 8.288, 24.234], [7.283, 7.142, 23.813], [7.282, 0.636, 22.223], [3.782, 0.636, 22.221], [2.033, 4.474, 22.711], [5.534, 8.29, 24.24], [9.034, 5.848, 24.181], [4.33, 1.923, 18.344], [9.03, 0.26, 15.909], [9.058, 7.254, 20.276], [5.382, 8.568, 18.751], [2.026, 8.759, 18.991], [7.354, 0.818, 20.146], [5.385, 7.157, 20.217], [7.286, 3.362, 22.416], [3.783, 5.887, 22.226], [0.286, 5.879, 22.228], [1.737, 4.128, 16.81], [0.285, 3.353, 22.419], [3.782, 7.138, 23.812], [5.53, 0.598, 24.178], [2.032, 9.723, 22.702], [2.199, 1.93, 19.716], [0.283, 8.603, 22.409], [2.036, 5.846, 24.182], [5.535, 4.479, 22.707], [4.998, 8.833, 16.714], [3.94, 0.838, 20.125], [5.605, 2.028, 20.51], [5.533, 9.726, 22.708], [9.037, 4.476, 22.71], [7.245, 6.223, 20.105], [5.484, 4.726, 20.608], [9.1, 4.711, 20.579], [0.057, 4.73, 12.805], [5.72, 9.946, 20.421], [2.031, 3.035, 24.239], [7.254, 7.696, 18.611], [3.784, 3.361, 22.422], [6.598, 9.748, 14.46], [1.922, 4.762, 20.548], [3.634, 5.917, 20.025], [2.046, 8.932, 16.949], [9.032, 0.595, 24.176], [3.784, 8.61, 22.423], [0.282, 0.629, 22.224], [7.229, 4.764, 18.701], [3.823, 4.404, 18.598], [7.282, 5.888, 22.228], [3.854, 3.204, 15.8], [9.063, 8.693, 18.804], [9.034, 3.038, 24.236], [5.531, 5.848, 24.18], [9.47, 8.076, 16.647], [7.284, 1.892, 23.805], [0.321, 6.044, 20.142], [7.282, 8.61, 22.422], [2.032, 0.593, 24.175], [3.782, 1.888, 23.807], [8.977, 3.552, 18.878], [1.982, 10.08, 20.617], [0.36, 2.573, 18.137], [6.373, 1.637, 15.963], [9.169, 2.001, 20.211], [0.8, 10.224, 15.228], [2.543, 2.625, 17.848], [0.253, 10.055, 18.646], [9.663, 5.215, 15.651], [-0.046, 6.542, 16.759], [5.989, 3.919, 13.086], [1.616, 6.61, 15.926], [0.387, 7.467, 18.583], [0.159, 2.089, 15.007], [0.002, 3.455, 16.091], [8.881, 3.683, 12.96], [8.753, 2.958, 16.797], [4.127, 6.075, 15.73], [3.19, 8.797, 14.622], [2.58, 0.773, 13.442], [7.273, 2.246, 18.624], [3.636, 7.329, 18.39], [2.298, 1.252, 16.717], [3.468, 7.873, 16.148], [4.581, 0.497, 14.893], [10.164, 5.17, 18.248], [3.768, 9.857, 18.847], [7.824, 1.177, 16.855], [2.991, 4.67, 15.232]]}, "run_times": ["melt and quench of 2 cells with the learned potential PET-MAD, 64 runs (170 atoms): 3,037 to 6,193 s each on 4 vCPUs (AMD EPYC, Intel Xeon).", "r²SCAN relaxation, 128 runs (170 atoms): 350 to 2,711 s each on 16 vCPUs (AMD EPYC, Intel Xeon).", "HSE06 single point, 4 runs (170 atoms): 1,071 to 3,193 s each on 16 vCPUs (AMD EPYC, Intel Xeon)."]}